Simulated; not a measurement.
{"formula": "La4Ni2Ag5", "space_group": "P2/m", "property": "plasma frequency and Fermi velocity", "method": {"name": "r²SCAN", "program": "The DFT code and BoltzTraP2 26.3.1", "known_error": "In our tests on 28 metals, its plasma frequencies missed the measured ones by 13% in the median and were mostly too high, most of all in the magnets Fe and FeSn, at 1.7 and 2.6 times the measured."}, "notes": ["BoltzTraP2 interpolated the bands from 1596 irreducible k-points. The sums over the Fermi surface are at 300 K, without spin–orbit coupling. The plasma frequency is Drude's, unscreened. All electrons are taken to have one mean free path λ, which isn't calculated. Correlations that make electrons heavier are left out."], "structure": {"cell": {"a": 7.419, "b": 4.004, "c": 8.841, "beta": 92.84}, "sites": [["La", "2m", 0.2711, 0, 0.5913], ["La", "2m", 0.2988, 0, 0.1533], ["Ni", "2n", 0.4337, 0.5, 0.3698], ["Ag", "1b", 0, 0.5, 0], ["Ag", "2n", 0.0598, 0.5, 0.3411], ["Ag", "2n", 0.3491, 0.5, 0.8715]], "relaxed_in": "r²SCAN", "starting_structure": "a calculated one from the Alexandria database"}, "values": {"plasma_frequency_eV": 3.07, "rms_fermi_velocity_1e5_m_per_s": 3.41, "resistivity_times_mean_free_path_1e-16_ohm_m2": 18.8, "lowest_plasma_frequency_eV": 2.67, "highest_plasma_frequency_eV": 3.42, "resistivity_times_mean_free_path_along_best_axis_1e-16_ohm_m2": 15.5, "resistivity_times_mean_free_path_along_worst_axis_1e-16_ohm_m2": 24.5}, "ground_state": {"method": "r²SCAN", "program": "dft", "energy_above_hull_meV_per_atom": 48, "magnetic_order": "none"}, "notes_on_the_results": {"notes": ["The plasma frequency is 3.42 eV along b, 3.08 at 19° from [10−1] and 2.67 at 20° from the normal to the bc plane, with a root mean square of 3.07. On their own k-mesh, these sums have 0.74 states per eV and atom at the Fermi level.", "The resistivity times λ is 15.5 × 10⁻¹⁶ Ω m² along b, 18.6 at 17° from [10−1] and 24.5 at 22° from the normal to the bc plane, with a harmonic mean of 18.8."]}, "run_times": {"this_property": ["r²SCAN single point with band energies, 8 runs (11 atoms, 168 k-points): from 16 s (bands at 84 k-points) to 85 s (bands at 798 k-points) on 16 vCPUs, summing to 4.2 min.", "BoltzTraP2, band interpolation and Boltzmann transport, 4 runs (11 atoms, 8 bands): from 4 s (84 irreducible k-points) to 19 s (1,596 irreducible k-points) on 4 vCPUs (AMD EPYC), summing to 33 s.", "Together these used 70 vCPU-minutes."]}}